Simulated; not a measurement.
{"formula": "Ni2As", "space_group": "Cmc2_1", "property": "optical response and colour of a metal", "method": {"name": "r²SCAN", "program": "dft", "known_error": "In our tests on 21 metals, its reflectance near 633 nm missed the measured one by 4 percentage points in the median, but by 19 to 28 in copper, TiN and AuAl₂, and in an earlier test by 38 in VN."}, "notes": ["The spectrum is that of independent particles, without local fields or spin–orbit coupling. The free electrons' damping isn't calculated, but taken as 0.1 eV. The transitions between bands are smeared by 0.1 eV, and their lifetimes, which would smooth peaks and dips, are left out.", "A reflectance is a flat surface's at normal incidence, and the colour is that of its mirror reflection in daylight. They and ε are means over polarisations. The film is free-standing and has that mean ε, and the sunlight is AM1.5G. The sphere is far smaller than the wavelength, and a value for a range is a mean over photon energy.", "The lowest plasmon is taken as the first energy at which ε₁ rises through zero with an ε₂ under 2, or under 5 if that zero is sharp. The strongest peak of energy loss can lie far higher. Over 8 eV ε₁ often grazes zero, so the plasmon can be many eV wide, and another zero could have counted. Its energy hasn't been tested against measurement."], "values": {"unscreened_plasma_energy_of_free_electrons_eV": 2.95, "least_unscreened_plasma_energy_over_polarisations_eV": 2.81, "polarisation_of_plasmon_and_onset": "none, as they are those of the mean ε", "lowest_plasmon_eV": 20.22, "interband_onset_eV": null, "reflectance_percent": {"450 nm": 48, "550 nm": 58, "633 nm": 59, "650 nm": 59}, "permittivity_at_633_nm": {"ε1": -4.1, "ε2": 22}, "interband_ε2": {"0.5 eV": 64, "0.75 eV": 46, "1 eV": 43, "1.25 eV": 41, "1.5 eV": 31, "2 eV": 22, "3 eV": 9.8, "5 eV": 8.9}, "plasmonic_quality_−ε1/ε2_at_633_nm": 0.18, "colour_CIELAB": {"L*": 80, "a*": -3, "b*": 9, "C*": 9}, "sunlight_absorbed_by_an_opaque_piece_percent": 41, "daylight_through_a_10_nm_film_percent": 23, "width_of_hyperbolic_range_eV": 0.0, "absorption_of_a_small_sphere_in_water_um2_per_um3": {"400 to 700 nm": 19, "700 to 1350 nm": 4.3}, "mean_interband_ε2_from_800_to_2500_nm": 44}, "structure": {"cell": {"a": 3.237, "b": 15.127, "c": 5.981}, "sites": [["Ni", "4a", 0, 0.0398, 0], ["Ni", "4a", 0, 0.1697, 0.3877], ["Ni", "4a", 0, 0.3269, 0.5401], ["Ni", "4a", 0, 0.414, 0.1722], ["As", "4a", 0, 0.2018, 0.774], ["As", "4a", 0, 0.4425, 0.7986]], "relaxed_in": "r²SCAN", "starting_structure": "a calculated one, made by putting other elements into a structure from the Materials Project or the Crystallography Open Database and relaxing it with the learned potential PET-OMat"}, "ground_state": {"method": "r²SCAN", "program": "dft", "energy_above_hull_meV_per_atom": 10, "magnetic_order": "none"}, "notes_on_the_results": {"notes": ["The free electrons' plasma energy is 2.95 eV (3.1 along a, 2.9 along b and 2.8 along c). The mean ε₁ first rises through zero at 0.46 eV, but with an ε₂ of 72 that is too damped to count as a plasmon. The lowest zero that is sharp, or has little loss, is the plasmon at 20.22 eV.", "The mean ε₂ of the transitions between bands is already over 1 at 0.3 eV, the lowest energy that is looked at, so no onset is given. A clear window, in which it stays under 1 just above the plasmon, is looked for only where the plasmon lies under 5 eV.", "At 633 nm, depending on the polarisation, it reflects 55% along a, 60% along b and 61% along c, a contrast of 6 points.", "The absorption of a small sphere of it in water has no strong, clear peak between 0.5 and 5 eV, but rises to 46 μm² per μm³ by 5 eV. The sphere's plasmon needs ε₁ near −3.5 and a small ε₂.", "From 6.94 eV to 8 eV, the highest that is looked at, ε₁ is negative for one polarisation and positive for another, and that is the widest of several such stretches. But to count as hyperbolic it has to be larger in size than ε₂ in both, and no such range is 0.05 eV wide. Within that stretch it comes nearest at 7.47 eV, where ε is −0.58 + 4.4i along a, 0.69 + 5.2i along b and 0.25 + 5.5i along c."]}, "run_times": {"this_property": ["r²SCAN single point with independent-particle optics (12 atoms, 400 k-points, 191 bands, k·p interpolation between the k-points): 4.2 min on 4 vCPUs (AMD EPYC)."]}}